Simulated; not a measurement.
{"formula": "Zn3BeSe4", "space_group": "P-43m", "property": "point defect", "of": {"defect": "Al on Be's site"}, "method": {"name": "r²SCAN supercell at one k-point, searched from several starting structures in PBEsol, corrected for its size, and set against HSE06's band edges", "program": "VASP 6.6.1, with our DFT code for the band edges and the permittivity, and pydefect 0.10.1 for the correction"}, "notes": ["Charges from +1 to −1 were calculated, in a supercell of 48 atoms whose images lie 9.6 Å apart. There, at one mean-value k-point, away from Γ, VASP relaxed eleven defect structures with PBEsol, and then, with r²SCAN, the best at each charge that the defect held. A relaxation stops, often at its first step in the second functional, once it is predicted to gain under 4 meV more in the first or 8 meV in the second, and that gain is counted. One that runs out of steps may have up to 50 meV left. The size correction (after Kumagai and Oba) uses a static permittivity of 9.0.", "The remaining notes are on the crystal's structure and ground state.", "The gap in r²SCAN is typically 20 to 30% too narrow, by our tests."], "caution": "Some of these results are doubtful; see the notes after them.", "structure": {"cell": {"a": 5.54}, "sites": [["Zn", "3c", 0, 0.5, 0.5], ["Be", "1a", 0, 0, 0], ["Se", "4e", 0.2367, 0.2367, 0.2367]], "relaxed_in": "r²SCAN", "starting_structure": "a calculated one, made by putting other elements into a structure from the Materials Project or the Crystallography Open Database and relaxing it with the learned potential PET-OMat"}, "values": {"host_band_gap_eV": 2.99, "stable_charges": [1, 0], "transition_levels": [{"charges": "+1/0", "above_valence_band_eV": 2.96, "below_conduction_band_eV": 0.03, "kind": "shallow donor"}], "formation_energy_with_fermi_level_at_valence_band_top_eV": {"+1": -1.63, "0": 1.33, "-1": 4.66}, "formation_energy_with_fermi_level_in_mid_gap_eV": -0.14, "growth_for_these_energies": {"favours_the_defect": "most", "chemical_potentials_from_elements_at_0_K_eV": {"Al": -0.07, "Be": -0.18}, "in_equilibrium_with": ["the phases into which the crystal would decompose, in its place", "elemental Zn", "solid BeSe from the Materials Project", "solid ZnSe from the Materials Project", "solid ZnAl₂Se₄ from the Materials Project"]}}, "ground_state": {"method": "r²SCAN", "program": "our DFT code", "energy_above_hull_meV_per_atom": 17, "magnetic_order": "none"}, "notes_on_the_results": {"notes": ["Aligned by the mean electrostatic potential, HSE06's valence-band top lies 0.33 eV below r²SCAN's, and its conduction-band bottom 0.18 eV above r²SCAN's, whose gap is 2.48 eV with the supercell's settings. Unless it is said below, a deep level stays put while those edges move, so its depth changes by that edge's shift.", "The level (+1/0) is shallow: no deeper state of its electron was found by a search that began in PBEsol, and a hydrogen-like model with a calculated band mass of 0.17 free-electron masses binds it by roughly 0.028 eV. No negative state was found to be stable in the gap (though the crossing (+1/−1) lies only 0.16 eV inside the conduction band).", "At a charge of +1, it has 4 Se at 2.39 Å, where Be had 4 Se at 2.27 Å.", "At a charge of −1 it or the atoms near it can rearrange, but the best such structure that was found misses being stable by 0.34 eV where it comes nearest: it has 3 Se at 2.49 to 2.52 Å and 3 Zn at 2.74 to 2.86 Å, where Be had 4 Se at 2.27 Å (of which 1 Se is now 3.73 Å away), and lies 1.5 Å off the site.", "These energies put the crystal 17 meV per atom above its competing phases of other formulas, which is within the functional's error, so it is taken as level with them, which narrows the chemical potentials' range or fixes them.", "With the Fermi level less than 1.63 eV above the valence-band top its energy is below zero, so it would form until it had pushed the Fermi level back.", "Only the nearest neighbours are listed, so longer bonds may be left out. HSE06 often makes so wide a gap too narrow, by a few tenths of an eV or, in the widest, by over 2 eV, so levels may lie further from one edge or both than is given, and one just inside the true gap may be missed. The edges' error also passes into the formation energies of charged states, and of those with a shallow or localised carrier."], "on_the_method": {"known_error": "Twenty donors' levels were 0.15 eV from measured ones on average, but the seven deeper than 0.1 eV were 0.4 off and the worst 1.4; formation energies were 0.5 eV off for Schottky and Frenkel pairs, nearly all in halides, and a like calculation of neutral oxygen vacancies was 0.8 eV off."}}, "run_times": {"this_property": ["Our DFT code, r²SCAN single point (8 atoms, 54 k-points): 6 s on 4 vCPUs (AMD EPYC).", "Our DFT code, HSE06 single point (8 atoms, 54 k-points): 13 s on 16 vCPUs (AMD EPYC).", "Our DFT code, r²SCAN single point with band energies (8 atoms, 108 k-points, bands at 4 k-points): 8 s on 4 vCPUs (AMD EPYC).", "Our DFT code, r²SCAN DFPT Γ-point phonons, permittivity and Born charges with their ground state (8 atoms, 5×5×5 k-mesh, further k-points of its own for the field's response): 22 s on 16 vCPUs (AMD EPYC).", "pydefect, finite-size charge corrections, 13 runs: 3 to 5 s each on 4 vCPUs (AMD EPYC), summing to 45 s.", "Its runs, timed or not, include those on the perfect crystal, and any on an element, but not those behind its hull of competing phases."]}}